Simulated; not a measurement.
{"formula": "MnVO(PO4)", "space_group": "P-1", "property": "effective masses", "method": {"name": "r²SCAN+U without spin–orbit coupling or phonons, as the bare bands' conductivity masses, averaged over each edge's carriers at 300 K", "program": "The DFT code and BoltzTraP2 26.3.1"}, "notes": ["A carrier's mass is the harmonic mean over directions.", "The distance to the next band is the least at one k-point, among the states within 0.1 eV of the edge.", "The moments are held in their order, which a real crystal may have lost at 300 K. Another order, even of nearly the same energy, can halve or double a heavy mass.", "Values are capped at 50 mₑ. A heavier mass is only rough, and the interpolation's noise can make it far too light.", "These masses can depend strongly on the U, and with the same U two codes differed by a quarter in one of our tests. Real carriers in such a crystal may hop as small polarons, which are left out.", "The remaining notes are on the crystal's structure and ground state.", "In our tests on oxides, the gap in r²SCAN with a U missed measured ones by 0.5 eV on average, and was about as often too wide as too narrow.", "r²SCAN+U can choose the wrong magnetic order, or give one to a crystal that really has none."], "caution": "Some of these results are doubtful; see the notes after them.", "structure": {"cell": {"a": 5.065, "b": 6.433, "c": 6.524, "alpha": 109.55, "beta": 107.04, "gamma": 98.56}, "sites": [["Mn", "2i", 0.1196, 0.244, 0.0317], ["V", "2i", 0.3375, 0.8666, 0.7401], ["P", "2i", 0.3371, 0.3147, 0.61], ["O", "2i", 0.0919, 0.288, 0.3881], ["O", "2i", 0.2255, 0.1664, 0.7262], ["O", "2i", 0.2743, 0.9603, 0.045], ["O", "2i", 0.4093, 0.7583, 0.4464], ["O", "2i", 0.4407, 0.5699, 0.7826]], "relaxed_in": "r²SCAN+U (U = 1.7 eV on Mn and 1 eV on V)", "starting_structure": "a calculated one from the Open Quantum Materials Database"}, "values": {"electron_mass_mₑ": 12, "electron_masses_by_direction_mₑ": {"at 18° from the normal to the ab plane": 8.4, "at 19° from [110]": 9.2, "at 18° from [1−10]": "over 50"}, "electron_density_of_states_mass_mₑ": 10, "effective_density_of_conduction_states_at_300_K_per_cm3": 7.9e+20, "distance_to_the_next_conduction_band_of_its_spin_eV": 0.06, "hole_mass_mₑ": 25, "hole_masses_by_direction_mₑ": {"at 9° from [01−1]": 17, "at 10° from [1−1−1]": 29, "at 18° from the normal to the bc plane": 41}, "hole_density_of_states_mass_mₑ": 17, "effective_density_of_valence_states_at_300_K_per_cm3": 1.8e+21, "distance_to_the_next_valence_band_of_its_spin_eV": 0.0}, "ground_state": {"method": "r²SCAN+U", "program": "dft", "energy_above_hull_meV_per_atom": 49, "magnetic_order": "antiferromagnetic"}, "notes_on_the_results": {"notes": ["Electrons: 8.40 mₑ at 18° from the normal to the ab plane, 9.25 at 19° from [110] and 51 at 18° from [1−10], with a harmonic mean of 12.2. Their density-of-states mass, with all bands and valleys, is 9.98 mₑ. At the edge's own wavevector, the next band of its spin lies 0.18 eV higher. Among the states within 0.1 eV of the edge, that vertical distance falls to about 0.06 eV.", "The gap of these bands, 1.55 eV, is well under HSE06's, 3.10, but HSE06 can overstate the gaps of such compounds, so either may be the nearer.", "The magnetic cell is twice as large as the crystal's primitive cell. That folds the bands, so the next band can be the same one, brought from another wavevector."], "on_the_method": {"known_error": "We have no test on magnets or on bands as narrow as its electrons' and holes', whose masses depend strongly on the functional and the U, and whose real carriers often hop as small polarons."}}, "run_times": {"this_property": ["r²SCAN+U single point with band energies, 5 runs (32 atoms, 120 k-points, spin-polarised): from 53 s (bands at 1 k-point) to 2.3 min (bands at 320 k-points) on 16 vCPUs (AMD EPYC), summing to 8.2 min.", "BoltzTraP2, band interpolation and Boltzmann transport (32 atoms, 10 bands, 343 irreducible k-points): 5 s on 4 vCPUs (Intel Xeon).", "Together these used 2.2 vCPU-hours."]}}